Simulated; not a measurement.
{"formula": "K2GeF6", "space_group": "P-3m1", "property": "elastic stiffness", "method": {"name": "r²SCAN, from the stresses under strains of about 1% with the atoms relaxed, at 0 K", "program": "dft", "known_error": "In our tests of r²SCAN on semiconductors and insulators without moments, the bulk modulus was typically 6% from the measured one (167 crystals), and the shear modulus 4%, mostly too high (57)."}, "notes": ["The constants are the independent ones, in Voigt's notation, with x along a and y in the plane of a and b.", "The first three moduli are a polycrystal's, as Hill's means of Reuss's and Voigt's bounds, and they give the sound speeds and the Debye temperature. The hydrostatic bulk modulus is a single crystal's, in the limit of zero pressure. The minimum conductivity is Cahill's estimate of what vibrations alone would carry in the same solid fully disordered, at high temperature, and isn't the crystal's.", "An elastically stable crystal can still have unstable vibrations.", "The remaining notes are on the crystal's structure and ground state.", "The gap of a halide in r²SCAN is typically 25 to 35% too narrow, by our tests."], "values": {"bulk_modulus_GPa": 34.1, "shear_modulus_GPa": 16.7, "young_modulus_GPa": 43.0, "poisson_ratio": 0.29, "elastically_stable": true, "elastic_constants_GPa": {"C11": 69.1, "C12": 24.0, "C13": 17.2, "C33": 55.0, "C44": 11.6, "C14": -4.5}, "density_g_per_cm3": 3.5, "hydrostatic_bulk_modulus_GPa": 33.7, "bulk_modulus_bounds_GPa": [33.7, 34.4], "shear_modulus_bounds_GPa": [15.2, 18.1], "universal_anisotropy_index": 1.0, "bulk_over_shear_modulus": 2.05, "young_moduli_along_x_y_z_GPa": [55.3, 55.3, 48.6], "linear_compressibilities_along_x_y_z_per_TPa": [8.35, 8.35, 13.0], "longitudinal_sound_speed_km_per_s": 4.01, "transverse_sound_speed_km_per_s": 2.18, "mean_sound_speed_km_per_s": 2.43, "debye_temperature_K": 301, "minimum_lattice_thermal_conductivity_W_per_m_K": 0.8}, "measured": ["Measured: density 3.32 g/cm³."], "structure": {"cell": {"a": 5.61, "c": 4.614}, "sites": [["K", "2d", "1/3", "2/3", 0.2991], ["Ge", "1a", 0, 0, 0], ["F", "6i", 0.1539, 0.8461, 0.7805]], "relaxed_in": "r²SCAN", "starting_structure": "a measured one from the Crystallography Open Database"}, "ground_state": {"method": "r²SCAN", "program": "dft", "energy_above_hull_meV_per_atom": 0, "magnetic_order": "none"}, "run_times": {"this_property": ["r²SCAN relaxation in a fixed cell for the elastic constants, 4 runs (9 atoms, 175 k-points, 4 steps): 8 to 9 s each on 16 vCPUs (AMD EPYC), summing to 35 s.", "r²SCAN relaxation in a fixed cell for the elastic constants (9 atoms, 175 k-points, 1 step): 8 s on 4 vCPUs (AMD EPYC).", "Together these used 9.9 vCPU-minutes."]}}